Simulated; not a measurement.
{"film": "amorphous In–Ga–Zn oxide (In:Ga:Zn = 10:1:1)", "defect": "two H in an oxygen vacancy", "method": "Plane-wave PAW DFT in VASP 6.6.1, with the potentials In_d, Ga_d_GW, Zn, O and H, at 450 eV, in a periodic amorphous cell of about 72 metal atoms, made self-consistent at the one k-point (¼, ¼, ¼). Each run begins with a rough one in PBEsol, which in a charged cell gives a BRMIX warning, as it starts from neutral atoms. Every run is a single point at a structure that r²SCAN relaxed in our DFT code, in a cell that a learned potential had quenched. A defect's structure is a minimum from a search about one site. It needn't be the lowest there, nor its charge the stable one. The cell has one defect for about 100 O, and a uniform background cancels any charge. Its O are matched to the perfect film's by the least movement, which also names any vacant site, and a distance from the defect is from the nearest of that site and its H. r²SCAN and LAK are meta-GGAs, and HSE06 is a screened hybrid. A quadrupole coupling, as NMR sees it, is C_Q = eQV_zz/h, where V_zz is the largest principal value in size of the electric field gradient at the nucleus, with the atoms at rest and no spin. η is that tensor's asymmetry, from 0 to 1, and near 1 the sign of C_Q means little. Q is 2.85783 for ²H, −25.58 for ¹⁷O, 772 for ¹¹⁵In, 107 for ⁷¹Ga and 122 for ⁶⁷Zn, in mb (Pyykkö, Mol. Phys. 116, 1328, 2018), the last good to 8%. The cores are frozen, so their polarisation is left out. The atoms described are any H, any hydroxyl's O, the nearest metal to any H on metal and, where electrons are trapped, the nearby metal or pair of metals whose spheres gain most s electrons in r²SCAN. Beside an H, those must also match the metals that hold the electrons in our DFT code. If that leaves no O or no metal, the most changed one is added, which is that within 4 Å whose 1s level the defect moves most, up or down. In, Ga and Zn count as bonded to O within 2.65, 2.35 and 2.5 Å, and to H within 2.45, 2.2 and 2.25, and H to O within 1.3.", "film's_making": "The film is modelled by 7 cubic, periodic and stoichiometric cells of 177 atoms, with no surface and no hydrogen of their own. A learned potential cooled each from a melt, at 30 K/ps from 1,900 to 700 K, at no pressure. Most compositions were cooled more slowly, but those like this one then tend to crystallise. 1 more of this film's cells was dropped for beginning to crystallise. r²SCAN relaxed the cells to zero pressure, though a cube keeps a shear stress of about 1 GPa, and aged them: it put a vacancy (neutral, and +2) or a proton at each O, or a hydride beside each metal atom, relaxed, undid that and relaxed again, and kept any form that was over 0.04 eV lower with no O–O or metal–metal bond. A wider search can still find lower ones. A sputtered or ALD film isn't made so, and its structure may differ.", "known_errors": "Against PySCF's r²SCAN with all electrons in 11 small molecules, the gradients at In, Ga and Zn were on average 10 to 12% too small with the usual potentials, and 2 to 4% with semicore ones, which free the next s and p shells. With either they were about 4% too small at O, and 3% too large at H. In four cells of amorphous InGaZnO₄, semicore potentials raised In's by 10%, Ga's by 9% and Zn's by 4%. No value here is corrected for that. In five defects' cells with the usual potentials, a cutoff of 600 eV or four k-points moved an element's in r²SCAN by under 1% on average. No larger cell was tried, and no second code has repeated a film.", "lab_check": "Against seven measured couplings of Zn, Ga and O in crystalline oxides and hydroxides, r²SCAN's median miss was 20%, which misses our bar of 15%, LAK's 20% and HSE06's 18%. r²SCAN's were 20 to 26% too small at three Ga, 43% at the one Zn, and up to 17% too large at three O. With semicore potentials, which we tried afterwards, its median miss was 18%. We found none at In or H, or in a film.", "series": "Quadrupole couplings: pairs of H in oxygen vacancies in amorphous In–Ga–Zn oxide (In:Ga:Zn = 10:1:1)", "cell": {"name": "cell 4, site 117", "atoms_with_no_defect": "In60 Ga6 Zn6 O105", "side_Å": 13.36, "film's_density_g/cm³": 6.57}, "charge": "0", "hydrogen_is": "two H on metals", "metals_about_the_vacant_site_in_the_perfect_film": "In3", "atoms_within_4_Å_of_the_defect_or_described_below,_by_their_numbers_in_this_cell,_xyz_in_Å": "the vacant site: -0.51 -0.19 -1.67; H 176: 0.00 0.00 0.00; H 177: -0.70 -0.04 -2.32; In 59: -1.49 0.94 -0.96; In 51: 0.66 -1.67 -0.43; In 33: 0.86 0.54 -3.33; O 89: 1.58 -1.26 -2.40; In 44: -2.49 -0.03 -4.05; O 79: -0.60 0.45 -4.77; O 173: -2.72 1.41 -2.59; O 98: -1.17 -2.34 0.62; O 154: 2.35 -0.96 1.02; O 156: -0.74 2.73 -0.18; O 103: 1.56 1.78 -1.75; O 116: -0.12 1.32 2.55; O 112: -2.91 0.14 0.29; In 38: 1.96 1.03 2.00; O 93: -0.31 -3.14 -2.15; O 150: -2.97 -1.82 -3.21; Ga 61: -2.49 -1.33 1.32; Ga 65: 1.03 3.15 -0.64; In 10: 0.70 -2.76 -3.91; O 119: 2.09 2.94 0.87; O 100: 1.18 -3.60 0.25; O 147: 1.45 -1.32 -5.22; In 17: -1.33 3.13 1.77; O 84: -2.27 -0.77 3.05; In 25: -0.38 -0.63 3.82", "nuclei": [{"nucleus": "²H of atom 176", "is": "an H on metal", "neighbours_(and_how_many_O_each_metal_has)": "In at 1.84 Å (5 O), In at 2.01 Å (3 O); nearest O at 2.69 and 2.73 Å", "C_Q_MHz": {"r²SCAN": 0.05, "LAK": 0.052, "HSE06": 0.051}, "η": {"r²SCAN": 0.37, "LAK": 0.37, "HSE06": 0.38}}, {"nucleus": "²H of atom 177", "is": "an H on metal", "neighbours_(and_how_many_O_each_metal_has)": "In at 1.85 Å (3 O), In at 1.95 Å (4 O); nearest O at 2.51 and 2.51 Å", "C_Q_MHz": {"r²SCAN": 0.048, "LAK": 0.05, "HSE06": 0.049}, "η": {"r²SCAN": 0.23, "LAK": 0.23, "HSE06": 0.25}}, {"nucleus": "¹⁷O of atom 89", "is": "the most changed O within 4 Å", "neighbours_(and_how_many_O_each_metal_has)": "Zn at 1.94 Å (4 O), In at 2.15 Å (4 O), In at 2.21 Å (5 O), In at 2.30 Å (5 O)", "from_the_defect_Å": 2.46, "in_the_perfect_film": "Zn at 1.89 Å (4 O), In at 2.14 Å (5 O), In at 2.21 Å (6 O), In at 2.21 Å (5 O)", "moved_from_there_Å": 0.21, "in_the_perfect_film_in_r²SCAN": {"C_Q_MHz": -0.56, "η": 0.5}, "C_Q_MHz": {"r²SCAN": 2.01, "LAK": 1.89, "HSE06": 2.11}, "η": {"r²SCAN": 0.79, "LAK": 0.83, "HSE06": 0.73}}, {"nucleus": "¹¹⁵In of atom 51", "is": "the nearest metal to an H on metal", "neighbours": "O at 2.11, 2.21, 2.22, 2.34 and 2.46 Å; H at 1.84 Å; nearest metal In at 3.36 Å", "from_the_defect_Å": 1.84, "in_the_perfect_film": "O at 2.12, 2.16, 2.16, 2.21, 2.25 and 2.40 Å; nearest metal In at 3.33 Å", "moved_from_there_Å": 0.21, "in_the_perfect_film_in_r²SCAN": {"C_Q_MHz": -189, "η": 0.88}, "C_Q_MHz": {"r²SCAN": -258, "LAK": -257, "HSE06": -268}, "η": {"r²SCAN": 0.91, "LAK": 0.9, "HSE06": 0.91}}, {"nucleus": "¹¹⁵In of atom 59", "is": "the nearest metal to an H on metal", "neighbours": "O at 2.05, 2.09 and 2.09 Å; H at 1.85 and 2.01 Å; nearest metal In at 3.36 Å", "from_the_defect_Å": 1.66, "in_the_perfect_film": "O at 2.01, 2.03, 2.04 and 2.06 Å; nearest metal In at 3.39 Å", "moved_from_there_Å": 0.38, "in_the_perfect_film_in_r²SCAN": {"C_Q_MHz": 88, "η": 0.91}, "C_Q_MHz": {"r²SCAN": -126, "LAK": -122, "HSE06": -131}, "η": {"r²SCAN": 0.88, "LAK": 0.88, "HSE06": 0.9}}], "other_atoms_within_4_Å": {"columns": "the atom (and its neighbours), its distance from the defect in Å, C_Q in MHz in the perfect film in r²SCAN, the same here in r²SCAN, LAK and HSE06, and η here in r²SCAN", "rows": ["In 33 (4 O and 1 H, was 5 O) 1.95 197 251 249 262 0.67", "In 44 (4 O) 2.49 333 332 329 347 0.20", "O 79 (In3) 2.51 5.01 4.80 4.37 5.12 0.20", "O 173 (In3) 2.51 3.97 4.10 3.74 4.36 0.71", "O 98 (In2Ga) 2.69 4.75 4.32 3.90 4.58 0.76", "O 154 (In4, was In3) 2.73 4.57 1.82 1.64 1.97 0.54", "O 156 (In2Ga) 2.83 6.28 6.36 6.00 6.55 0.18", "O 103 (In2Ga) 2.86 5.30 5.28 4.92 5.51 0.55", "O 116 (In4) 2.87 2.44 2.35 2.20 2.48 0.81", "O 112 (In2Ga) 2.93 4.61 4.83 4.33 5.17 0.62", "In 38 (6 O) 2.99 160 187 184 198 0.59", "O 93 (In4) 3.00 1.44 -1.32 1.28 -1.38 0.93", "O 150 (In2Zn) 3.02 4.77 4.62 4.13 4.93 0.67", "Ga 61 (4 O) 3.12 -13.9 -14.1 -14.3 -14.9 0.96", "Ga 65 (4 O) 3.38 -9.6 -10.1 -10.1 -10.7 0.29", "In 10 (5 O) 3.45 -224 -253 -251 -268 0.56", "O 119 (In3Ga) 3.71 2.08 2.11 1.99 2.20 0.68", "O 100 (In4) 3.79 1.82 1.98 1.86 2.08 0.46", "O 147 (In3) 3.83 4.84 4.45 4.12 4.68 0.22", "In 17 (5 O) 3.83 -273 -281 -277 -298 0.38", "O 84 (In2Ga) 3.88 5.89 5.84 5.36 6.10 0.23", "In 25 (6 O) 3.89 183 202 201 212 0.55"]}, "run_times": ["r²SCAN ground state, with core levels and field gradients, in VASP, 2 runs (177 to 178 atoms): 661 to 697 s each on 16 vCPUs (AMD EPYC, Intel Xeon).", "LAK ground state, with core levels and field gradients, in VASP (178 atoms): 1,065 s on 16 vCPUs (Intel Xeon).", "HSE06 ground state, with core levels and field gradients, in VASP (178 atoms): 4,051 s on 16 vCPUs (AMD EPYC)."]}